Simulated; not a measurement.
{"series": "Knocking F, kicked with any ligands of its own, off Si(100)-(2×1), with one H on each dimer atom, along the normal, after a modification (H replaced by F)", "what_changes": "the coverage, and with it the site", "about": "These values are gathered from the members' own records, and the series may have further members that aren't given here. A pair of members is compared in the methods that have both. The methods disagree on it if two put it in opposite orders, each by more than any stated margin, and it's otherwise too close to tell if one is within that margin. Signs are counted likewise. A percentage is null where the mean size is within the margin. Agreement between methods doesn't show that they're right.", "quantities": [{"quantity": "the least kick that takes it off, in eV", "methods_and_checks": ["Molecular dynamics in r²SCAN in VASP, on few k-points, with each threshold found to within 3%. Where surfaces are compared, each has one site, chosen for its few bonds to the host, and beside a foreign atom if any is. It needn't be the easiest site. A group's atoms all get the same velocity, and the threshold for a recoil of just one of them could be quite different. A sample was searched again in other functionals. Three thresholds in r²SCAN were checked against electron-beam damage. A threshold's largest part is the energy to free an atom, which was checked by 24 elements' cohesive energies, without zero-point or spin–orbit terms. In r²SCAN those are a mean of 0.36 eV (6%) off, and the differences between elements 0.51 eV (25%), of which 94% have the right sign. The three thresholds meet the marks that were set beforehand, but those differences miss theirs, of 20%, so a comparison between elemental solids is rough."], "members": [{"member": "1 in the cell, or 0.8 per nm²: F from atom 78, with 1 bond to Si", "r²SCAN": 6.64}, {"member": "2 in the cell, or 1.7 per nm²: F from atom 53, with 1 bond to Si", "r²SCAN": 6.65}, {"member": "4 in the cell, or 3.4 per nm²: F from atom 53, with 1 bond to Si", "r²SCAN": 6.71}, {"member": "6 in the cell, or 5.1 per nm²: F from atom 73, with 1 bond to Si", "r²SCAN": 6.72}, {"member": "8 in the cell, or 6.8 per nm²: F from atom 52, with 1 bond to Si", "r²SCAN": 6.78}]}, {"quantity": "the frozen removal energy, in eV", "methods_and_checks": ["In VASP, on few k-points. The energy to take the kicked atoms far away with every atom frozen, theirs and the slab's, as single points on the r²SCAN structure. The slab and the free atoms are each neutral, and each the lowest that a few starting spins led to. The other methods start from r²SCAN's electronic states, and only rVV10 has long-range dispersion. Nothing relaxes, so it's more than a desorption energy. It can't be measured."], "members": [{"member": "1 in the cell, or 0.8 per nm²: F from atom 78, with 1 bond to Si", "r²SCAN": 5.82, "r²SCAN+rVV10": 5.85, "PBEsol": 6.19, "RPBE": 5.6, "HSE06": 5.72}, {"member": "2 in the cell, or 1.7 per nm²: F from atom 53, with 1 bond to Si", "r²SCAN": 5.82, "r²SCAN+rVV10": 5.85, "PBEsol": 6.18, "RPBE": 5.59, "HSE06": 5.71}, {"member": "4 in the cell, or 3.4 per nm²: F from atom 53, with 1 bond to Si", "r²SCAN": 5.8, "r²SCAN+rVV10": 5.84, "PBEsol": 6.17, "RPBE": 5.58, "HSE06": 5.7}, {"member": "6 in the cell, or 5.1 per nm²: F from atom 73, with 1 bond to Si", "r²SCAN": 5.74, "r²SCAN+rVV10": 5.78, "PBEsol": 6.11, "RPBE": 5.52, "HSE06": 5.64}, {"member": "8 in the cell, or 6.8 per nm²: F from atom 52, with 1 bond to Si", "r²SCAN": 5.72, "r²SCAN+rVV10": 5.76, "PBEsol": 6.09, "RPBE": 5.5, "HSE06": 5.61}], "agreement": {"margin": 0.1, "all methods": {"on_each_member's_sign": {"agree": 5, "disagree": 0}, "on_each_pair's_order": {"agree": 0, "disagree": 0, "too_close_to_tell": 10}}, "r²SCAN+rVV10 against r²SCAN": {"on_each_member's_sign": {"agree": 5, "disagree": 0}, "on_each_pair's_order": {"agree": 0, "disagree": 0, "too_close_to_tell": 10}, "mean_difference": 0.036, "mean_absolute_difference_as_percent_of_the_mean_size": 0.6, "mean_absolute_difference_in_changes_between_members_as_percent_of_their_mean_size": null}, "PBEsol against r²SCAN": {"on_each_member's_sign": {"agree": 5, "disagree": 0}, "on_each_pair's_order": {"agree": 0, "disagree": 0, "too_close_to_tell": 10}, "mean_difference": 0.368, "mean_absolute_difference_as_percent_of_the_mean_size": 6.4, "mean_absolute_difference_in_changes_between_members_as_percent_of_their_mean_size": null}, "RPBE against r²SCAN": {"on_each_member's_sign": {"agree": 5, "disagree": 0}, "on_each_pair's_order": {"agree": 0, "disagree": 0, "too_close_to_tell": 10}, "mean_difference": -0.222, "mean_absolute_difference_as_percent_of_the_mean_size": 3.8, "mean_absolute_difference_in_changes_between_members_as_percent_of_their_mean_size": null}, "HSE06 against r²SCAN": {"on_each_member's_sign": {"agree": 5, "disagree": 0}, "on_each_pair's_order": {"agree": 0, "disagree": 0, "too_close_to_tell": 10}, "mean_difference": -0.104, "mean_absolute_difference_as_percent_of_the_mean_size": 1.8, "mean_absolute_difference_in_changes_between_members_as_percent_of_their_mean_size": null}}}]}